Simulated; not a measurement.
{"formula": "AgZnMn4Se8", "space_group": "F-43m", "property": "band gap", "method": {"name": "HSE06, without phonons or spin–orbit coupling", "program": "dft", "known_error": "In our tests HSE06 and r²SCAN disagreed on which magnets are half-metals, as on Co₂MnSi and Co₂FeSi, and we have no test of one spin's gap against measurement."}, "notes": ["HSE06 exaggerates a metal's splitting of the spins, and can make a half-metal of one that really has no such gap, or no moments.", "The calculation keeps the crystal's symmetry, so it could miss a gap that needs orbitals or charges to order, or atoms to pair.", "The remaining notes are on the crystal's structure and ground state.", "Without a U, r²SCAN can turn an insulating sulfide or selenide with moments into a metal, as r²SCAN did GaV₄S₈ in our tests, though most such metals had no gap in HSE06 either.", "r²SCAN can give a metal moments that are too large, or that the real one lacks, and can choose the wrong order."], "caution": "The crystal's structure or ground state is in some doubt; see the notes after the results.", "values": {"band_gap_eV": 0.0, "gap_of_one_spin_eV": 1.77}, "structure": {"cell": {"a": 10.707}, "sites": [["Ag", "4a", 0, 0, 0], ["Zn", "4c", 0.25, 0.25, 0.25], ["Mn", "16e", 0.6258, 0.6258, 0.6258], ["Se", "16e", 0.3833, 0.3833, 0.3833], ["Se", "16e", 0.8628, 0.8628, 0.8628]], "relaxed_in": "r²SCAN", "starting_structure": "a calculated one, made by putting other elements into a structure from the Materials Project or the Crystallography Open Database and relaxing it with the learned potential PET-OMat"}, "ground_state": {"method": "r²SCAN", "program": "dft", "energy_above_hull_meV_per_atom": 16, "band_gap_eV": 0.0, "magnetic_order": "ferromagnetic"}, "notes_on_the_results": {"notes": ["It is a half-metal in HSE06: the minority spin has a gap of 1.77 eV, with the Fermi level about 0.5 eV above the gap's lower edge.", "In r²SCAN it is a half-metal too.", "The remaining notes are on the crystal's structure and ground state.", "The Mn ions lie on a symmetry axis and, by a rough count from the net moment, may have their d level partly filled, and no run started from a Jahn–Teller distortion that alternates from ion to ion. So r²SCAN could have missed a gap that needs such a distortion, or an order of the orbitals or charges."]}, "run_times": {"this_property": ["HSE06 single point with band energies (14 atoms, 4×4×4 k-mesh, bands at 2 k-points, spin-polarised): 3.5 min on 16 vCPUs (AMD EPYC).", "HSE06 single point with band energies (14 atoms, 4×4×4 k-mesh, bands at 2 k-points, spin-polarised): 4.0 min on 32 vCPUs (AMD EPYC).", "PBEsol+U single point, 2 runs (14 atoms, 2×2×2 k-mesh, spin-polarised): 8 to 10 s each on 4 vCPUs (AMD EPYC).", "PBEsol+U search for the lowest filling of the orbitals (14 atoms, 2×2×2 k-mesh, spin-polarised, light settings): 7 s on 4 vCPUs (AMD EPYC).", "Together these used 3.1 vCPU-hours."]}}